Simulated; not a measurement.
{"formula": "NbVPd6", "space_group": "P4/mmm", "property": "magnetic ground state among collinear orders", "method": {"name": "r²SCAN", "program": "dft", "known_error": "On metals of V to Ni other than oxides and halides in our tests, it told rightly whether a magnet has a net moment or is an antiferromagnet in 82 of 96, made strong magnets' net moments 14% too large on average, and gave moments to 13 of 22 that have no magnetic order. Its competing phases and elements may have used any of our builds. Put on one zero, their energies agreed within 0.13 meV per atom in nine of ten, but about one magnetic run in fifty ended in another state."}, "notes": ["The moments are spins alone, and a site's is that within a sphere whose radius is about 0.4 of its atom's shortest bond.", "Plain r²SCAN's moments in the antiferromagnetic metals that we tested were about right where the measured ones are large, but 1 to 2 μB too high where those are about 2 μB or less. Plain r²SCAN also gives moments, small or large, to many metals that have no magnetic order."], "caution": "Some of these results are doubtful; see the notes after them.", "structure": {"cell": {"a": 5.572, "c": 3.886}, "sites": [["Nb", "1a", 0, 0, 0], ["V", "1c", 0.5, 0.5, 0], ["Pd", "2f", 0, 0.5, 0], ["Pd", "4k", 0.2475, 0.2475, 0.5]], "relaxed_in": "r²SCAN", "starting_structure": "a calculated one from the Alexandria database"}, "values": {"magnetic_order": "antiferromagnetic", "kind_of_order_is_decided_in_this_method": true, "net_moment_μB_per_formula_unit": 0.0, "site_moments_μB": {"V": [2.19, -2.19]}, "list_of_orders": [{"order": "the ground state's order (spins opposed in half of the V–V pairs at 3.92 Å and all at 5.54 Å)", "energy_meV_per_magnetic_atom": -46}, {"order": "spins opposed in all of the V–V pairs at 3.92 Å and half at 5.54 Å", "energy_meV_per_magnetic_atom": -45}, {"order": "spins opposed in none of the V–V pairs at 3.92 Å and all at 5.54 Å", "energy_meV_per_magnetic_atom": -37}, {"order": "spins opposed in all of the V–V pairs at 3.92 Å and all at 5.54 Å", "energy_meV_per_magnetic_atom": -24}, {"order": "parallel spins", "energy_meV_per_magnetic_atom": 0}]}, "ground_state": {"method": "r²SCAN", "program": "dft", "energy_above_hull_meV_per_atom": 9}, "notes_on_the_results": {"notes": ["By their coarse meshes of k-points, the list's energies can be several meV off.", "Spins are opposed in half of the V–V pairs at 3.89 Å and in all at 5.57 Å.", "This is the lowest state found from eight collinear starts. The list's distances and energies, per V, are from rougher runs with fewer k-points, on the structure relaxed from parallel spins. With the two compared states relaxed and with the full k-points, this state lies 56 meV per V below parallel spins. The list leaves out further states, from −6.9 up."]}}